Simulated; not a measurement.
{"formula": "Cu2GeSe3", "space_group": "Cmc2_1", "property": "refractive index and optical absorption", "method": {"name": "r²SCAN by independent particles, moved to HSE06's gap, without excitons, local fields, phonons or spin–orbit coupling", "program": "dft", "known_error": "In our tests on 54 crystals with direct gaps over 1.2 eV, it missed the refractive index measured below the gap by 3% on average, while Abbe numbers were about a quarter too high, and absorption near the edge was often only half the measured."}, "notes": ["The onsets share the error of HSE06's gap. In our tests on 80 compounds of Cu or Ag, HSE06 missed the measured gap by 0.35 eV on average, and was usually too narrow.", "The remaining notes are on the crystal's structure and ground state.", "r²SCAN puts Cu's and Ag's filled d levels too high, so such a compound's gap is typically 0.6 to 1.1 eV too narrow, and can close."], "caution": "Some of these results are doubtful; see the notes after them.", "structure": {"cell": {"a": 11.727, "b": 6.79, "c": 6.499}, "sites": [["Cu", "8b", 0.1657, 0.1648, 0], ["Ge", "4a", 0, 0.3266, 0.4778], ["Se", "4a", 0, 0.328, 0.8629], ["Se", "8b", 0.1687, 0.167, 0.3691]], "relaxed_in": "r²SCAN", "starting_structure": "a calculated one from the Open Quantum Materials Database"}, "values": {"refractive_index_at_long_wavelengths": 3.46, "electronic_permittivity": 12.0, "refractive_index_at_589_nm": 3.22, "refractive_index_at_589_nm_by_polarisation": {"along a": 3.28, "along b": 3.15, "along c": 3.26}, "birefringence_at_long_wavelengths": 0.182, "birefringence_at_589_nm": 0.128, "abbe_number": null, "onset_of_direct_absorption_at_1_per_μm_eV": 0.79, "onset_above_band_gap_eV": 0.03, "onset_of_direct_absorption_at_10_per_μm_eV": 1.51, "direct_absorption_at_589_nm_per_μm": 19, "efficiency_of_an_ideal_solar_cell_0.5_μm_thick_by_direct_absorption_percent": 24.6}, "measured": ["Measured on Cu2GeSe3 (Imm2): electronic permittivity 12.6 (298 K, infrared reflectivity)."], "ground_state": {"method": "r²SCAN", "program": "dft", "energy_above_hull_meV_per_atom": 23, "magnetic_order": "none"}, "notes_on_the_results": {"notes": ["Every transition is moved up by 0.61 eV, which makes the least direct gap 0.77 eV, as in HSE06. That is also its band gap.", "The transition across r²SCAN's least direct gap, at Γ, is weak: its Kane energy 2|p|²/m is 0.92 eV, as a mean over polarisations (0.00 along a, 2.8 along b and 0.00 along c). The first transition at that point whose mean Kane energy is 1 eV or more lies 0.08 eV higher.", "Some polarisation reaches 1 per μm at 0.77 eV, and at 0.85 eV all of them do, a spread of 0.08 eV. By axis, it is first reached at 0.85 eV along a, 0.77 eV along b and 0.80 eV along c.", "Up to 8 eV, the mean ε₂, smoothed by 0.1 eV, has peaks of 10 at 1.8 eV, 9.7 at 2.7 eV, 10 at 5.2 eV and 7.7 at 6.8 eV.", "Light of 589 nm lies above the direct gap, so the index there is the real part of a complex one, which we haven't tested and which can change fast with the wavelength. The mean index rises by 0.4697 from 656 to 486 nm, for an Abbe number of 4.8, which doesn't count, since the crystal absorbs at or near those wavelengths.", "Sunlight (AM1.5G) offers 56.6 mA/cm² above the band gap of 0.77 eV, of which a film 500 nm thick on a mirror, with no reflection at its front, absorbs 55.0. With only the radiative loss of a perfect absorber with that gap, a film's efficiency would be 24.6%. That is as uncertain as the absorption near the edge.", "The shift exceeds the gap that it corrects, so the strength of the absorption near the edge is uncertain.", "Spin–orbit coupling, which is left out, narrows the least direct gap by 0.07 eV, and may move the onsets by as much.", "The remaining notes are on the crystal's structure and ground state.", "Another structure of this formula, a measured one (COD 2108771) in space group Cc, lies 11 meV per atom below the crystal."]}, "run_times": {"this_property": ["HSE06 single point with band energies, 2 runs (12 atoms, 64 k-points): 36 s (bands at 2 k-points) and 58 s (bands at 4 k-points) on 16 vCPUs.", "HSE06 single point (12 atoms, 64 k-points): 20 s on 16 vCPUs (AMD EPYC).", "r²SCAN single point with independent-particle optics (12 atoms, 128 k-points, 64-point k-mesh for the optics, 150 bands, k·p interpolation between the k-points): 49 s on 4 vCPUs (AMD EPYC).", "r²SCAN single point with independent-particle optics (12 atoms, 128 k-points, 1 k-point for the optics, 16 empty bands): 32 s on 4 vCPUs (AMD EPYC).", "Together these used 36 vCPU-minutes."]}}